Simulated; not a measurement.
{"formula": "Si", "space_group": "Fd-3m", "property": "an insulator's gap by GW with its levels iterated, and r²SCAN's screening held", "method": {"name": "evGW₀, starting from the crystal as relaxed in r²SCAN", "program": "VASP 6.6.1; our DFT code", "as_run": ["evGW₀, by VASP on top of our DFT code's G₀W₀, on the structure that r²SCAN relaxed in our DFT code, without spin–orbit coupling or phonons. The levels in G are iterated, while the orbitals and the screening stay r²SCAN's."], "by_quantity": ["band gap, least direct gap: evGW₀"], "in_general": "The quasiparticle levels are put back into the Green's function until they reproduce themselves, while the orbitals and the screening stay r²SCAN's. That suits s and p semiconductors, and fails where r²SCAN's bands are poor. Spin–orbit coupling and phonons are left out. On nine simple solids it missed measured gaps, with phonons' effect removed, by 0.1 eV on average and 0.4 at worst. Our DFT code calculates the first step and VASP the further cycles. Our own scripts extrapolate the first step in plane waves and k-points, add the cycles' change, and interpolate onto denser bands."}, "notes": ["evGW₀, by VASP on top of our DFT code's G₀W₀, on the structure that r²SCAN relaxed in our DFT code, without spin–orbit coupling or phonons. The levels in G are iterated, while the orbitals and the screening stay r²SCAN's.", "Convergence: the first step is our DFT code's, extrapolated in its k-mesh and basis. What the cycles add to it is VASP's, on 64 k-points with the screening cut off at 100 eV. The numerical error is about ±0.08 eV, its largest part from the first step's extrapolations."], "structure": {"origin_choice": 2, "cell": {"a": 5.444}, "sites": [["Si", "8a", 0.125, 0.125, 0.125]], "relaxed_in": "r²SCAN", "starting_structure": "a measured one from the Crystallography Open Database"}, "values": {"band_gap_by_evGW₀_in_eV": 1.38, "least_direct_gap_by_evGW₀_in_eV": 3.46}, "notes_on_the_results": {"notes": ["Band gap by evGW₀: 1.38 eV, indirect, from Γ to a point near k = (0.86, 0, 0). The least direct gap is 3.46 eV, at Γ. Here k is in the reciprocal axes of the conventional cell.", "Between the two edge states r²SCAN gives a gap of 0.77 eV, one step of GW from it gives 1.33 and evGW₀ gives 1.38.", "One step keeps only the share Z of the correction, 0.77 at the top and 0.79 at the bottom, and iterating the levels restores part of the rest."], "on_the_method": {"caveats": ["The numerical error is about ±0.08 eV, its largest part from the first step's extrapolations."], "uncertainty_of_the_calculation": {"band gap": "0.08 eV"}}}, "run_times": {"this_calculation": ["Our DFT code, G₀W₀@r²SCAN quasiparticle energies with their ground state, 6 runs (2 atoms): from 1 s (2×2×2 k-mesh, 96 bands, 100 eV screening cutoff) to 62 s (2×2×2 k-mesh, 1,350 bands, 600 eV screening cutoff) on 4 vCPUs (Intel Xeon), summing to 2.4 min.", "Our DFT code, r²SCAN single point with band energies (2 atoms, 8×8×8 k-mesh, bands at 24 k-points): 1 s on 4 vCPUs (Intel Xeon)."]}}